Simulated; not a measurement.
{"title": "Diffusion of Au through RuTi, by Ru vacancies", "series": ["Au in intermetallic compounds, on a host atom's site", "Guests in RuTi, on the Ru site"], "method": "Plane-wave PAW DFT in our DFT code, in a neutral periodic cell of the ideal crystal, of fixed size, at 0 K, with no zero-point energy or spin–orbit coupling. The learned potential PET-OMat-S 1.0 proposed starting structures, and gives none of the values. r²SCAN relaxed them with quicker settings: a 2×2×2 k-mesh, a smearing of 0.2 eV, coarser grids, larger cores for a host's late metals, and plane waves that fade out around 390 eV. r²SCAN's energies are single points at those structures, on a 5×5×5 mesh (interpolated from a coarser one) with that cutoff at 450 eV and a search for lower electronic and magnetic states, and are extrapolated from a smearing of 0.1 eV to none. PBEsol, RPBE and optB86b-vdW gave single points on the coarse mesh, with spin only where r²SCAN has moments and with those structures stretched to each one's own lattice, and take r²SCAN's correction for the mesh.", "search": "The potential found 8 forms and tried 39 paths between them. r²SCAN then made 7 relaxations, screened the saddles that could matter by single points, and made 2 climbing-image elastic bands, from bent starts. No saddle's vibrations were calculated. The search allows one vacancy, within 5.6 Å of the guest, and at most one host atom on a wrong site, so it leaves out clusters of vacancies. This is diffusion through the perfect lattice, while in a real film grain boundaries are often much faster.", "definitions": "The migration barrier is the highest saddle of the lowest path found on which the guest can travel without end, over the defect's lowest form. The pair has to travel as a whole, so the vacancy must also get round the guest, or leave it and come back. A binding energy is positive where the two attract. The activation energies are the highest saddle over the lone guest on its site, with and without the cost of making the vacancy, and hold at low temperature while few guests are paired. But where a vacancy costs less than the binding energy, most guests on these sites are paired in equilibrium, so the one with equilibrium vacancies counts from the pair, and equals the migration barrier. Clusters aren't allowed for. A guest that prefers another sort of site has to pay that difference too. A removed host atom goes to a reservoir at either of two limits. Each is where the host meets that pure element (hexagonal close-packed Ru; hexagonal close-packed Ti) or, if that comes first, where the other element's vacancies cost nothing. Each method has its own limits, which are named as in r²SCAN. These are outer bounds, which ignore antisites, the host's other compounds and any that the guest would form. A relaxation volume is by how much the defect would swell a free crystal, and directions are on the conventional cell's three axes.", "known_errors": "Against measurements, the main method's activation energies with equilibrium vacancies, taken at a pure element's chemical potential or midway between the two and not at these records' narrower limits, were 51% off on average (2.25 eV, and at worst 101% too high, for Mo in MoSi₂) for 10 cases in TiC, ZrC, NbC, NiAl, MoSi₂, TiSi₂, CoSi₂ and TiN, and 9 were too high. That misses our mark for the values. The other functionals erred alike. The cell's size and the search's limits explain a part. The rest, which wasn't tested, is probably that real samples are off stoichiometry, and diffuse by clusters of defects or along boundaries. So diffusion in a real film may be many decades faster. The barrier wasn't checked apart from the other terms. In tests, a final mesh 1.6 times as dense moved 9 barriers by 0.01 eV on average (0.4% of their size, and 0.03 eV at most), and 21 vacancies' formation energies by 0.03 eV on average (1.4% of their size, and 0.13 eV at most). Cells of twice the size moved 14 barriers by 0.09 eV on average (3.0% of their size, and 0.39 eV at most), and 12 vacancies' formation energies by 0.07 eV on average (2.3% of their size, and 0.29 eV at most). VASP in our DFT code's place moved 7 barriers by 0.01 eV on average (0.3% of their size, and 0.02 eV at most), and 4 vacancies' formation energies by 0.01 eV on average (0.3% of their size, and 0.02 eV at most). The search can miss a lower path or form. Of 53 routes that a test searched again, twice as hard and with other potentials, 4 ended with a saddle or a resting form over 0.1 eV lower, and 2 with one that much higher, by up to 23% of the barrier. Binding energies are less sure in proportion. The denser mesh moved 7 of them by 0.03 eV on average (9% of their size, and 0.06 eV at most), and the larger cells moved 10 by 0.04 eV (10%, and 0.14 eV at most).", "doubts": ["Some of these results are doubtful; see the notes after them."], "host": {"name": "RuTi", "structure": "CsCl type", "space_group": "Pm-3m (221)", "r²SCAN lattice constants, Å": [3.066, 3.066, 3.066], "r²SCAN bulk modulus, GPa": 229, "supercell": "108 sites, at least 13.01 Å from their images", "formation energy, eV per atom": {"r²SCAN": -0.85, "PBEsol": -0.75, "RPBE": -0.74, "optB86b-vdW": -0.76}, "r²SCAN mean Bader charges, e": {"Ru": -1.45, "Ti": 1.45}, "r²SCAN chemical potentials, in eV from the pure elements'": {"Ru-rich": {"Ru": 0.0, "Ti": -1.7}, "Ti-rich": {"Ru": -1.7, "Ti": 0.0}}}, "values": {"migration barrier, eV": {"r²SCAN": 4.18, "PBEsol": 4.02, "RPBE": 3.78, "optB86b-vdW": 3.87}, "vacancy's formation energy, eV": {"against pure Ru": {"r²SCAN": 2.89, "PBEsol": 2.72, "RPBE": 2.51, "optB86b-vdW": 2.67}, "Ru-rich": {"r²SCAN": 2.89, "PBEsol": 2.72, "RPBE": 2.51, "optB86b-vdW": 2.67}, "Ti-rich": {"r²SCAN": 1.19, "PBEsol": 1.21, "RPBE": 1.03, "optB86b-vdW": 1.14}}, "activation energy with equilibrium vacancies, eV": {"Ru-rich": {"r²SCAN": 6.71, "PBEsol": 6.5, "RPBE": 6.04, "optB86b-vdW": 6.34}, "Ti-rich": {"r²SCAN": 5.01, "PBEsol": 5.0, "RPBE": 4.56, "optB86b-vdW": 4.81}}, "binding energy of the lowest pair, eV": {"r²SCAN": 0.36, "PBEsol": 0.24, "RPBE": 0.24, "optB86b-vdW": 0.2}, "activation energy at a fixed concentration of vacancies, eV": {"r²SCAN": 3.82, "PBEsol": 3.79, "RPBE": 3.53, "optB86b-vdW": 3.67}, "r²SCAN binding energy of a pair 5.31 Å apart, partly with the quicker settings, eV": 0.18, "the path's highest hop that moves the guest": {"in which": "the guest moves 3.09 Å", "its top over the lowest pair, eV": {"r²SCAN": 4.07, "PBEsol": 3.93, "RPBE": 3.57, "optB86b-vdW": 3.71}}, "directions": "That barrier is for travel in all three dimensions.", "agreement": "r²SCAN, PBEsol, RPBE and optB86b-vdW put the migration barrier from 3.78 to 4.18 eV, a spread of 10% of r²SCAN's value."}, "rates": {"about": "Each is log₁₀ of a rate in s⁻¹, as ν exp(−E/kT) with that functional's energy. ν is 4.6 THz, the frequency in a sine-shaped well of the limiting hop's r²SCAN height, length and mass. That leaves out the entropy and the number of equivalent hops, which can add two or more decades, and an error of 0.1 eV is 0.75 decades at 400 °C.", "one pair's passages over the highest saddle": {"100 °C": {"r²SCAN": -43.9, "PBEsol": -41.7, "RPBE": -38.3, "optB86b-vdW": -39.6}, "400 °C": {"r²SCAN": -18.7, "PBEsol": -17.5, "RPBE": -15.6, "optB86b-vdW": -16.3}, "800 °C": {"r²SCAN": -7.0, "PBEsol": -6.2, "RPBE": -5.1, "optB86b-vdW": -5.5}}}, "the lowest form, in r²SCAN": {"form": "The guest is on a site of Ru, 0.01 Å from its centre. Empty site: Ru (3.1 Å from the guest).", "guest's nearest atoms' distances, Å": {"Ti": [2.72, 2.72, 2.72, 2.72, 2.73, 2.73, 2.73, 2.73], "Ru": [3.05, 3.06, 3.06, 3.06, 3.06]}, "guest's Bader charge, e": -1.75, "guest's Bader volume, Å³": 23.5, "guest's moment, μB": 0.0, "relaxation volume, Å³": 0.6, "atoms around the guest (x y z from it, Å)": "Ti 1.58 -1.58 -1.56; Ti -1.58 -1.58 -1.56; Ti 1.58 1.58 -1.56; Ti -1.58 1.58 -1.56; Ti 1.54 1.55 1.63; Ti 1.55 -1.55 1.63; Ti -1.55 -1.55 1.63; Ti -1.55 1.55 1.63; Ru 0.00 0.00 -3.05; Ru 0.00 -3.06 0.01; Ru 3.06 0.00 0.01; Ru 0.00 3.06 0.01; Ru -3.06 0.00 0.01"}, "the highest saddle, in r²SCAN": {"on a hop in which": "an atom of Ru moves 3.08 Å", "that atom's nearest atoms' distances, Å": {"Ti": [2.32, 2.32, 2.33, 2.33]}, "guest's nearest atoms' distances, Å": {"Ti": [2.69, 2.69, 2.72, 2.72, 2.73, 2.73, 2.77, 2.77], "Ru": [3.02, 3.03, 3.07, 3.08, 3.09, 3.48]}, "guest's Bader charge, e": -1.63, "guest's Bader volume, Å³": 22.4, "guest's moment, μB": 0.0, "relaxation volume, Å³": 5.5, "atoms around the guest (x y z from it, Å)": "Ti 1.58 1.56 -1.52; Ti -1.58 1.56 -1.52; Ti 1.57 -1.59 -1.54; Ti -1.58 -1.59 -1.54; Ti 1.54 1.50 1.69; Ti -1.54 1.50 1.69; Ti 1.69 -1.58 1.53; Ti -1.69 -1.58 1.53; Ru 0.00 -0.02 -3.02; Ru 0.00 3.03 0.07; Ru 0.00 -3.07 0.05; Ru 3.08 -0.01 0.05; Ru -3.09 -0.01 0.05; Ru 0.00 -1.53 3.12"}, "path": {"about": "Energies here are r²SCAN's with the quicker settings, over form A, which is the lowest with the final ones. These hops can be repeated without end, and each round advances the guest by 1.77 Å along [1 -1 1] on average.", "forms": {"A": {"energy, eV": 0.0, "form": "The guest is on a site of Ru, 0.01 Å from its centre. Empty site: Ru (3.1 Å from the guest)."}, "B": {"energy, eV": 0.17, "form": "The guest is on a site of Ru, 0.01 Å from its centre. Empty site: Ru (4.3 Å from the guest)."}}, "hops": [{"from": "A", "to": "B", "in which": "an atom of Ru moves 3.08 Å", "top, eV": 4.21}, {"from": "B", "to": "A", "in which": "an atom of Ru moves 3.08 Å", "top, eV": 4.21}, {"from": "A", "to": "A", "in which": "the guest moves 3.09 Å", "top, eV": 4.05}]}, "notes_on_the_results": {"doubts": ["A host atom's hop limits the path, and atoms can take wrong sites well under its top. Cycles with two host atoms on wrong sites weren't tried, so the barrier is an upper bound."]}, "run_times": ["r²SCAN relaxation of the perfect supercell, in our DFT code (108 atoms): 68 s on 16 vCPUs (AMD EPYC).", "r²SCAN single points at the full cutoff, on the fine mesh with a search for lower electronic states, and on the coarse mesh, in our DFT code, 2 runs (107 to 108 atoms): 961 to 1,206 s each on 16 vCPUs (AMD EPYC).", "single points in PBEsol, RPBE, optB86b-vdW, in our DFT code, 2 runs (107 to 108 atoms): 183 to 217 s each on 8 vCPUs (AMD EPYC).", "relaxations of a reference crystal or molecule in each functional, in our DFT code, 8 runs (1 to 2 atoms): 6 to 14 s each on 8 vCPUs (AMD EPYC, Intel Xeon).", "a search for forms and paths with the learned potential PET-OMat-S 1.0, which only proposes structures (107 atoms): 424 s on 8 vCPUs (AMD EPYC).", "a stretch of the search for the lowest path, which is many r²SCAN relaxations and elastic bands, in our DFT code (107 atoms): 71 s on one H100.", "r²SCAN single points at the full cutoff, on the fine mesh with a search for lower electronic states, and on the coarse mesh, in our DFT code, 4 runs (107 to 108 atoms): 43 to 44 s each on one H100.", "single points in PBEsol, RPBE, optB86b-vdW, in our DFT code, 2 runs (107 to 108 atoms): 11 to 23 s each on one H100.", "a search for single sites' forms with the learned potential PET-OMat-S 1.0, which only proposes structures, 2 runs (107 to 108 atoms): 42 to 382 s each on 4 vCPUs (AMD EPYC).", "r²SCAN relaxations of one site, in our DFT code, 2 runs (107 to 108 atoms): 60 to 113 s each on 8 vCPUs (AMD EPYC, AMD EPYC 9755)."]}